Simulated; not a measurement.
{"formula": "Y2CoPt", "space_group": "Pmc2_1", "property": "electric field gradients and quadrupole couplings", "method": {"name": "r²SCAN", "program": "dft", "known_error": "These runs use the DFT code's usual PAW data, as the ground state did."}, "notes": ["The gradients are for atoms at rest. Vzz is the tensor's principal value of largest size. A coupling is the size of eQVzz/h, for the isotope's tabulated quadrupole moment Q (Stone, IAEA, INDC(NDS)-0833, 2021). A site's number counts its element's sites in the structure's order.", "Spin–orbit coupling is left out, which can move the gradients at and beside Pt. In our tests it moved some heavy elements' by next to nothing, and Bi's in Bi₂Se₃ by over half.", "We haven't compared a gradient at Pt with measurement, so the known error doesn't cover it.", "The remaining notes are on the crystal's structure and ground state.", "r²SCAN puts the magnetic metals Cr, Fe and Co too low in energy beside many of their compounds, so one that has been made can seem unstable, most of all where that element is among its competing phases.", "r²SCAN can give a metal moments that are too large, or that the real one lacks, and can choose the wrong order."], "caution": "Some of these results are doubtful; see the notes after them.", "structure": {"cell": {"a": 4.082, "b": 5.761, "c": 7.414}, "sites": [["Y", "2a", 0, 0.1168, 0], ["Y", "2b", 0.5, 0.3778, 0.3531], ["Co", "2a", 0, 0.3858, 0.6362], ["Pt", "2b", 0.5, 0.1292, 0.7142]], "relaxed_in": "r²SCAN", "starting_structure": "a calculated one from the Open Quantum Materials Database"}, "values": {"sites": {"Y1": {"Vzz_1e21_V_per_m2": -4.36, "asymmetry": 0.9}, "Y2": {"Vzz_1e21_V_per_m2": -4.48, "asymmetry": 0.11}, "Co": {"Vzz_1e21_V_per_m2": 1.96, "asymmetry": 0.03, "isotope": "59Co", "quadrupole_coupling_size_MHz": 19.9, "highest_NQR_line_MHz": 4.27}, "Pt": {"Vzz_1e21_V_per_m2": 21.9, "asymmetry": 0.54}}}, "ground_state": {"method": "r²SCAN", "program": "dft", "energy_above_hull_meV_per_atom": 105, "magnetic_order": "antiferromagnetic", "kind_of_order_is_decided_in_this_method": false}, "notes_on_the_results": {"notes": ["By Löwdin's projections in the DFT code, Pt's d orbitals hold 9.06 electrons, and dxy + dx²−y² − (dxz + dyz)/2 − dz² is −0.02, with z along the axis of Vzz. These counts move charge from anions to cations, so they compare only between sites with like neighbours, and to about 0.03 electron. A positive imbalance makes Vzz more positive, but uneven p orbitals, which aren't counted, often outweigh it.", "The gradient at Pt is what is left of large parts that cancel.", "At Y1, Y2 and Co, a coarser mesh of k-points may change the gradient by up to a quarter, or by 0.04 × 10²¹ V/m² where it is small.", "The gradients are those of the magnetic state, whose order, uneven filling of the orbitals or slight distortion can give a site a gradient or an asymmetry that the structure's symmetry forbids. Where it makes a site's atoms differ, the largest is given. Vzz runs from −4.48 to +3.41 at Y2 and from −1.53 to +1.96 at Co. An NQR line leaves out the hyperfine field of that order, which would split it.", "Where the asymmetry is near 1, Vzz's sign and axis say little.", "The remaining notes are on the crystal's structure and ground state.", "In its magnetic order, a distortion shifts atoms by up to 0.06 Å, which is averaged out in the structure that is given."]}, "run_times": {"this_property": ["r²SCAN single point with electric field gradients (16 atoms, 528 k-points, spin-polarised): 5.3 min on 16 vCPUs (Intel Xeon).", "r²SCAN single point with electric field gradients on a coarser k-mesh as a check (16 atoms, 300 k-points, spin-polarised): 1.8 min on 16 vCPUs (Intel Xeon).", "r²SCAN single point (16 atoms, 288 k-points, spin-polarised): 4.0 min on 16 vCPUs (Intel Xeon).", "Together these used 3.0 vCPU-hours."]}}